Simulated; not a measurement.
{"formula": "AgI3O8", "space_group": "Pnc2", "property": "point defect", "of": {"defect": "Ca on Ag's site", "site": ["Ag", "2b", 0.5, 0, 0.028]}, "method": {"name": "HSE06 supercell at one k-point, with the atoms held where r²SCAN left them after a search in PBEsol, and corrected for its size", "program": "VASP 6.6.1, with our DFT code for the band gap and the permittivities, and pydefect 0.10.1 for the correction"}, "notes": ["Charges from +1 to −1 were calculated, in a supercell of 96 atoms whose images lie 11.6 Å apart. There, at one mean-value k-point, away from Γ, VASP relaxed twelve defect structures with PBEsol, and then, with r²SCAN, the best at each charge that the defect held. A relaxation stops, often at its first step in the second functional, once it is predicted to gain under 4 meV more in the first or 8 meV in the second, and that gain is counted. One that runs out of steps may have up to 50 meV left. The size correction (after Kumagai and Oba) uses a static permittivity of 8 to 22 by axis. Of two sites it is on the one that is lowest at a charge of +1, by 0.09 eV in PBEsol. Its other charges were started only there, and on another site its levels may differ.", "This Ca has its usual valence at a charge of +1, so at −1 the last electrons may be trapped on the host's atoms beside it. Only the nearest neighbours are listed, so longer bonds may be left out.", "The remaining notes are on the crystal's structure and ground state.", "r²SCAN puts Cu's and Ag's filled d levels too high, so such a compound's gap is typically 0.8 to 1.5 eV too narrow, and can close.", "With spin–orbit coupling a gap in r²SCAN is usually too narrow, so it needn't be nearer the real one than the gap without."], "caution": "Some of these results are doubtful; see the notes after them.", "structure": {"cell": {"a": 8.19, "b": 8.168, "c": 11.74}, "sites": [["Ag", "2a", 0, 0, 0], ["Ag", "2b", 0.5, 0, 0.028], ["I", "2a", 0, 0, 0.5731], ["I", "2b", 0.5, 0, 0.4507], ["I", "4c", 0.2542, 0.2192, 0.8221], ["I", "4c", 0.2717, 0.7445, 0.705], ["O", "4c", 0.0526, 0.1655, 0.67], ["O", "4c", 0.079, 0.2454, 0.4124], ["O", "4c", 0.2348, 0.5689, 0.6152], ["O", "4c", 0.2336, 0.5903, 0.0877], ["O", "4c", 0.2755, 0.0031, 0.8461], ["O", "4c", 0.3331, 0.5445, 0.8531], ["O", "4c", 0.4188, 0.2387, 0.4379], ["O", "4c", 0.4876, 0.7382, 0.1822]], "relaxed_in": "r²SCAN", "starting_structure": "a measured one from the Crystallography Open Database"}, "values": {"host_band_gap_eV": 3.73, "stable_charges": null, "transition_levels": [{"charges": "+1/-1", "above_valence_band_eV": null, "below_conduction_band_eV": null}]}, "ground_state": {"method": "r²SCAN", "program": "our DFT code", "energy_above_hull_meV_per_atom": 0, "magnetic_order": "none"}, "notes_on_the_results": {"notes": ["VASP then ran HSE06 on three of the defect's structures and on the perfect cell, with the atoms held. Those are the states that were stable in r²SCAN or might become so, and the hybrid hasn't tested any other charge. The valence-band top is the perfect cell's highest level, moved by r²SCAN's step from its k-point to the true top, and the gap of 3.7 eV is HSE06's by our DFT code. These values leave out spin–orbit coupling, which narrows the ground state's gap by 0.22 eV.", "The study in r²SCAN has these doubts. At a charge of −1, but for the move of the conduction-band bottom to HSE06's, electrons are bound hardly more deeply than in the perfect crystal, if at all, and may lie on the host. So that charge isn't counted. Whether a charge more negative than +1 is stable isn't known, since that turns on an energy that this method can't give. The hybrid ran only on its structures, so a level beside a charge of −1 isn't settled here either.", "As the Fermi level rises through the gap, the defect's charge seems to go from +1 to −1. (+1/−1) isn't settled, and came out 2.38 eV above the valence-band top and 1.35 eV below the conduction-band bottom. It takes more than one electron at once (negative U), and there the charge 0 lies 0.30 eV higher.", "Counting from the valence-band top, the study from r²SCAN's energies, in the same gap, has (+1/−1) at 2.31 eV. Not all of that study's levels are settled.", "At a charge of +1, it has 8 O at 2.43 to 2.77 Å, where Ag had 8 O at 2.47 to 2.82 Å. At a charge of −1, it has 8 O at 2.38 to 2.64 Å, where Ag had 8 O at 2.47 to 2.82 Å, and 4 O atoms have moved 0.6 to 0.8 Å off their sites.", "HSE06 often makes so wide a gap too narrow, by a few tenths of an eV or, in the widest, by over 2 eV, so levels may lie further from one edge or both than is given, and one just inside the true gap may be missed.", "The remaining notes are on the crystal's structure and ground state.", "The ground state's band edges weren't searched for again with spin–orbit coupling, so its gap with that may be too wide."], "on_the_method": {"known_error": "Twenty donors' levels were 0.13 eV from measured ones on average, but the eight deeper than 0.1 eV were 0.3 off and the worst 1.2."}}, "run_times": {"this_property": ["Our DFT code, r²SCAN single point (48 atoms, 18 k-points): 40 s on 4 vCPUs (AMD EPYC).", "Our DFT code, HSE06 single point with band energies (48 atoms, 18 k-points, bands at 2 k-points): 9.1 min on 32 vCPUs (AMD EPYC).", "Our DFT code, r²SCAN single point with band energies (48 atoms, 24 k-points, bands at 4 k-points): 23 s on 16 vCPUs (AMD EPYC).", "Our DFT code, r²SCAN DFPT Γ-point phonons, permittivity and Born charges with their ground state (48 atoms, 24 k-points, further k-points of its own for the field's response): 8.5 min on 16 vCPUs (AMD EPYC).", "pydefect, finite-size charge corrections, 13 runs: 1 to 3 s each on 4 vCPUs (AMD EPYC), summing to 31 s.", "Its runs, timed or not, include those on the perfect crystal, and the semilocal search for the defect's structures."]}}